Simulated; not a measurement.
{"formula": "LiAlSeS", "space_group": "Cc", "property": "band gap", "method": {"name": "HSE06, without phonons or spin–orbit coupling, but for the values that name the coupling", "program": "dft", "known_error": "In our tests on crystals other than halides to which it gave 4 to 6 eV, HSE06 missed 14 measured band gaps by 0.4 eV on average, nearly always too narrow, and 28 edges of absorption by as much, either way."}, "structure": {"cell": {"a": 8.087, "b": 8.093, "c": 6.558, "beta": 126.96}, "sites": [["Li", "4a", 0, 0.1357, 0], ["Al", "4a", 0.0166, 0.3809, 0.4999], ["Se", "4a", 0.1483, 0.1345, 0.7496], ["S", "4a", 0.1234, 0.391, 0.2502]], "relaxed_in": "r²SCAN", "starting_structure": "a calculated one, made by putting other elements into a structure from the Materials Project or the Crystallography Open Database and relaxing it with the learned potential PET-OMat"}, "values": {"band_gap_eV": 4.17, "gap_type": "direct", "valence_top_at": "Γ", "conduction_bottom_at": "Γ", "least_direct_gap_eV": 4.17, "band_gap_with_spin_orbit_eV": 4.15}, "ground_state": {"method": "r²SCAN", "program": "dft", "energy_above_hull_meV_per_atom": 5, "band_gap_eV": 3.67, "magnetic_order": "none"}, "notes_on_the_results": {"notes": ["The gap with spin–orbit coupling is HSE06's, less the 0.02 eV that the coupling takes from the gap in r²SCAN on this structure."]}, "run_times": {"this_property": ["HSE06 single point with band energies (8 atoms, 32 k-points, bands at 3 k-points): 16 s on 16 vCPUs (Intel Xeon).", "r²SCAN+SOC single point with band energies (8 atoms, 60 k-points, with a search for the band edges over many further k-points): 16 s on 16 vCPUs (Intel Xeon).", "Together these used 8.5 vCPU-minutes.", "Of these, the runs added for a study of the band edges with spin–orbit coupling (methods run: r²SCAN+SOC) used 4.3 vCPU-minutes.", "A calculation may also rest on runs that weren't added for it."]}}